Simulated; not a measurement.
{"formula": "YPdBi", "space_group": "F-43m", "property": "point defect", "of": {"defect": "interstitial H"}, "method": {"name": "r²SCAN supercell at one k-point, searched from several starting structures in PBEsol, corrected for its size, and set against HSE06's band edges", "program": "VASP 6.6.1, with our DFT code for the band edges and the permittivity, and pydefect 0.10.1 for the correction", "known_error": "Hydrogen's levels were 0.07 eV from measured ones on average in eight semiconductors; formation energies were 0.5 eV off for Schottky and Frenkel pairs, nearly all in halides, and a like calculation of neutral oxygen vacancies was 0.8 eV off."}, "notes": ["Charges from +1 to −1 were calculated, in a supercell of 48 atoms whose images lie 11.6 Å apart. There, at one mean-value k-point, away from Γ, VASP relaxed eleven defect structures with PBEsol, and then, with r²SCAN, the best at each charge that the defect held. A relaxation stops, often at its first step in the second functional, once it is predicted to gain under 4 meV more in the first or 8 meV in the second, and that gain is counted. One that runs out of steps may have up to 50 meV left. The size correction (after Kumagai and Oba) uses a static permittivity of 19.9, from our DFT code's perturbation theory with r²SCAN. That functional gives this crystal a direct gap of only 0.18 eV, so the permittivity is a rough one, from a coarse k-mesh that avoids the points of high symmetry.", "This method can miss carriers that trap themselves on low-spin Co in its oxides, so it may miss one on Pd here, and a shallow level may in truth be deep.", "H₂ is taken as no richer than at 1000 K and 1 bar, and all else is at 0 K.", "Only its likeliest places were calculated, so a lower one may have been missed. Only the nearest neighbours are listed, so longer bonds may be left out.", "The remaining notes are on the crystal's structure and ground state.", "The ground state's two gaps alone don't show whether spin–orbit coupling has inverted the bands.", "Without spin–orbit coupling, the gap in r²SCAN of a compound of Pb, Bi or Po can be far wider than the real one, as it is in PbTe and Bi₂Te₃.", "With spin–orbit coupling a gap in r²SCAN is usually too narrow, unless the bands are inverted, so it needn't be nearer the real one than the gap without."], "values": {"host_band_gap_eV": 0.3, "stable_charges": [0, -1], "transition_levels": [{"charges": "0/-1", "above_valence_band_eV": 0.01, "below_conduction_band_eV": 0.3, "kind": "shallow acceptor"}], "formation_energy_with_fermi_level_at_valence_band_top_eV": {"+1": 1.7, "0": 1.54, "-1": 1.55}, "formation_energy_with_fermi_level_in_mid_gap_eV": 1.39, "growth_for_these_energies": {"favours_the_defect": "most", "chemical_potentials_from_elements_at_0_K_eV": {"H": -0.71}, "in_equilibrium_with": ["H₂ gas at 1000 K and 1 bar"]}}, "structure": {"cell": {"a": 6.686}, "sites": [["Y", "4a", 0, 0, 0], ["Pd", "4c", 0.25, 0.25, 0.25], ["Bi", "4b", 0.5, 0.5, 0.5]], "relaxed_in": "r²SCAN", "starting_structure": "a calculated one from the Materials Project"}, "ground_state": {"method": "r²SCAN", "program": "our DFT code", "energy_above_hull_meV_per_atom": 0, "magnetic_order": "none"}, "notes_on_the_results": {"notes": ["Aligned by the mean electrostatic potential, HSE06's valence-band top lies 0.10 eV below r²SCAN's, and its conduction-band bottom 0.04 eV above r²SCAN's, whose gap is 0.17 eV with the supercell's settings. These values leave out spin–orbit coupling, which narrows the ground state's gap by 0.12 eV. Unless it is said below, a deep level stays put while those edges move, so its depth changes by that edge's shift.", "The level (0/−1) is shallow: no deeper state of its hole was found by a search that began in PBEsol, and a hydrogen-like model with a calculated band mass of 0.26 free-electron masses binds it by under 0.01 eV. No positive state was found to be stable in the gap (though the crossing (+1/−1) lies only 0.08 eV inside the valence band).", "At a charge of −1, it has 4 Y at 2.64 to 2.74 Å and 4 Bi at 2.95 to 3.02 Å.", "At a charge of +1 it or the atoms near it can rearrange, but the best such structure that was found misses being stable by 0.16 eV where it comes nearest: it has 1 Pd at 1.67 Å."]}, "run_times": {"this_property": ["Our DFT code, r²SCAN single point (3 atoms, 5×5×5 k-mesh): 5 s on 4 vCPUs (AMD EPYC).", "Our DFT code, HSE06 single point with band energies, 4 runs (3 atoms, 6×6×6 k-mesh): from 14 s (bands at 1 k-point) to 19 s (bands at 2 k-points) on 16 vCPUs (AMD EPYC), summing to 68 s.", "Our DFT code, r²SCAN single point with band energies (3 atoms, 6×6×6 k-mesh, bands at 4 k-points): 6 s on 4 vCPUs (AMD EPYC).", "Our DFT code, r²SCAN DFPT permittivity and Born charges with their ground state (3 atoms, 5×5×5 k-mesh): 35 s on 4 vCPUs (AMD EPYC).", "Our DFT code, r²SCAN DFPT Γ-point phonons with their ground state (3 atoms, 5×5×5 k-mesh): 47 s on 4 vCPUs (AMD EPYC).", "pydefect, finite-size charge corrections, 11 runs: 2 s each on 4 vCPUs (Intel Xeon), summing to 22 s.", "Its runs, timed or not, include those on the perfect crystal, and any on an element, but not those behind its hull of competing phases."]}}